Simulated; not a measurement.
{"formula": "RbMnUTe3", "space_group": "P2_1/m", "property": "magnetic ground state among collinear orders", "method": {"name": "r²SCAN+rVV10", "program": "dft", "known_error": "On compounds of Ce, Yb and the actinides in our tests, it told rightly whether a magnet has a net moment or is an antiferromagnet in 29 of 41, and gave moments to 30 of 43 that have no magnetic order. Its competing phases and elements may have used any of our builds. Put on one zero, their energies agreed within 0.13 meV per atom in nine of ten, but about one magnetic run in fifty ended in another state."}, "notes": ["The moments are spins alone, and a site's is that within a sphere whose radius is about 0.4 of its atom's shortest bond.", "A label such as Te1 counts that element's sites, in the structure's order.", "A partly filled 5f shell has several states in r²SCAN, and a calculation can end in one that is up to 0.1 eV per atom above the lowest, with another gap and another ranking of the magnetic orders.", "The moments on uranium are the spins alone, without the orbital moment, which opposes the spin and is usually as large or larger. The real moments on uranium, and their order, may be quite different, or they may vanish.", "The fillings of the 5f orbitals in these states weren't compared, so some of the difference between them may not be a coupling of the spins.", "Spin–orbit coupling, which is left out, splits the 5f bands of uranium, and may change the band gap markedly."], "caution": "Some of these results are doubtful; see the notes after them.", "structure": {"cell": {"a": 9.917, "b": 4.477, "c": 10.449, "beta": 108.13}, "sites": [["Rb", "2e", 0.2042, 0.25, 0.2401], ["Mn", "2e", 0.0807, 0.25, 0.6029], ["U", "2e", 0.6735, 0.25, 0.1446], ["Te", "2e", 0.107, 0.25, 0.8665], ["Te", "2e", 0.5388, 0.25, 0.8306], ["Te", "2e", 0.7965, 0.25, 0.4691]], "relaxed_in": "r²SCAN+rVV10", "starting_structure": "a calculated one from the Alexandria database"}, "values": {"magnetic_order": "antiferromagnetic", "kind_of_order_is_decided_in_this_method": true, "net_moment_μB_per_formula_unit": 0.0, "site_moments_μB": {"Mn": [4.2, -4.2], "U": [2.68, -2.68], "Te1": [0.04, -0.04], "Te2": [0.06, -0.06]}, "list_of_orders": [{"order": "the ground state's order (spins opposed in all of the Mn–Mn pairs at 3.20 Å, all of the Mn–U pairs at 3.77 Å, none of the U–U pairs at 4.46 Å and none of the Mn–U pairs at 7.85 Å)", "energy_meV_per_magnetic_atom": -123}, {"order": "spins opposed in all of the Mn–Mn pairs at 3.20 Å, all of the Mn–U pairs at 3.77 Å, none of the U–U pairs at 4.46 Å and all of the Mn–U pairs at 7.85 Å", "energy_meV_per_magnetic_atom": -122}, {"order": "spins opposed in all of the Mn–Mn pairs at 3.20 Å, all of the Mn–U pairs at 3.77 Å, all of the U–U pairs at 4.46 Å and all of the Mn–U pairs at 7.85 Å", "energy_meV_per_magnetic_atom": -114}, {"order": "Mn opposed to U (spins opposed in none of the Mn–Mn pairs at 3.20 Å, all of the Mn–U pairs at 3.77 Å, none of the U–U pairs at 4.46 Å and all of the Mn–U pairs at 7.85 Å)", "energy_meV_per_magnetic_atom": -60}, {"order": "parallel spins", "energy_meV_per_magnetic_atom": 0}]}, "ground_state": {"method": "r²SCAN+rVV10", "program": "dft", "energy_above_hull_meV_per_atom": 11}, "notes_on_the_results": {"notes": ["By their coarse meshes of k-points, the list's energies can be several meV off.", "Spins are opposed in all of the Mn–Mn pairs at 3.17 Å and in all of the Mn–U pairs at 3.73 Å.", "This is the lowest state found from 26 collinear starts. The list's distances and energies, per Mn or U atom, are from rougher runs with fewer k-points, on the structure relaxed from parallel spins. With the two compared states relaxed and with the full k-points, this state lies 122 meV per Mn or U atom below parallel spins. The list leaves out further states, from −114 up.", "A further run with spin–orbit coupling isn't counted, since we couldn't show that it has the same state of the electrons.", "Calculated moments can open a gap as narrow as this crystal's in one that is really a metal, as r²SCAN's do in TaSe₂, though a real gap may also be wider.", "The electrons can settle in several states here, whose bands differ. The runs for the bands were checked against the state that gives the energy, by their energy and their gap on its k-mesh.", "A further start on the same structure and k-points, with the DFT code's light search for a lower state, ended at the same energy. That search tries few states, and is no full test of this one's stability, so there may be a lower one, with other bands."]}}